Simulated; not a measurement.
{"formula": "Bi2MoO6", "space_group": "Pca2_1", "property": "core-level binding energy in X-ray photoemission", "of": {"line": "O 1s"}, "method": {"name": "HSE06 without the valence electrons' spin–orbit coupling, with a core electron taken out of one atom in a supercell of 144 atoms, and the valence electrons relaxed (ΔSCF)", "program": "dft", "known_error": "In our tests without moments, this calculation in HSE06 missed 25 measured lines of B to Ti by 0.45 eV on average, mostly on the low side."}, "notes": ["The hole leaves the supercell charged. The DFT code adds 0.27 eV for its periodic images, with the electrons' permittivity of 5.6 to 6.0 that it gives in r²SCAN.", "Counted from the valence band's top, an energy tells as much of that top as of the atom's charge, and a spectrum that is counted from the Fermi level would lie higher.", "The sites of O are numbered as the structure lists them, and a value without a site is the mean over its atoms.", "The energies are the calculation's own, with no measured line to set their scale. In the supercell, the DFT code's search for a lower state of the electrons was off. Satellites, vibrations and surfaces are left out."], "caution": "The crystal's structure or ground state is in some doubt; see the notes after the results.", "structure": {"cell": {"a": 5.54, "b": 16.318, "c": 5.551}, "sites": [["Bi", "4a", 0.0256, 0.0772, 0.0126], ["Bi", "4a", 0.0234, 0.5771, 0.5], ["Mo", "4a", 0.0073, 0.7496, 0.9806], ["O", "4a", 0.0723, 0.6431, 0.8836], ["O", "4a", 0.0816, 0.1445, 0.4004], ["O", "4a", 0.1973, 0.272, 0.7145], ["O", "4a", 0.2228, 0.7713, 0.6375], ["O", "4a", 0.2352, -0.0003, 0.7257], ["O", "4a", 0.2356, 0.4997, 0.211]], "relaxed_in": "r²SCAN", "starting_structure": "a measured one from the Crystallography Open Database"}, "values": {"binding_energy_from_the_valence_band_top_eV": 526.9, "binding_energy_from_the_valence_band_top_by_site_eV": {"O1": 526.69, "O2": 526.72, "O3": 527.41, "O4": 527.36, "O5": 526.6, "O6": 526.64}, "counted_from": "the valence band's top"}, "ground_state": {"method": "r²SCAN", "program": "dft", "energy_above_hull_meV_per_atom": 0, "magnetic_order": "none"}, "notes_on_the_results": {"notes": ["The same calculation in plain r²SCAN gives a mean of 528.13 eV. Part of that difference is the core's own, and alike in all of the element's crystals.", "The remaining notes are on the crystal's structure and ground state.", "Only estimates put some other structures of this formula higher, so one may still be lower. They rest partly on a stored DFT result in the DFT code's r²SCAN+rVV10, shifted by a fit to the scale of the DFT code's r²SCAN, and partly on a structure that a learned potential relaxed, and DFT didn't.", "Without spin–orbit coupling, a wide gap in r²SCAN of an oxide of Bi is typically within about 10% of the measured edge of absorption."]}, "run_times": {"this_property": ["HSE06 single point (36 atoms, 12 k-points): 35 s on 16 vCPUs (AMD EPYC).", "r²SCAN DFPT permittivity and Born charges with their ground state (36 atoms, 36 k-points, further k-points of its own for the field's response): 53 s on 16 vCPUs (AMD EPYC).", "pydefect, image-charge correction: 1 s on 4 vCPUs (Intel Xeon).", "HSE06 ΔSCF core-level binding energy from a ground state and a spin-polarised core-hole run, 6 runs (144 atoms, 3 k-points): 60 to 81 min each on 32 vCPUs (Intel Xeon), summing to 6.9 h.", "r²SCAN single point (36 atoms, 12 k-points): 24 s on 4 vCPUs (Intel Xeon).", "r²SCAN ΔSCF core-level binding energy from a ground state and a spin-polarised core-hole run, 6 runs (144 atoms, 3 k-points): 2.1 to 7.5 min each on 16 vCPUs, summing to 30 min.", "Together these used 229 vCPU-hours."]}}